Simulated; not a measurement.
{"formula": "RbBr", "space_group": "Fm-3m", "property": "sound speeds, the Debye temperature, and rough estimates of the thermal conductivity", "method": {"name": "Christoffel's equation for sound, starting from the crystal as relaxed in LAK", "program": "VASP 6.6.1", "run_in": "LAK", "by_quantity": ["Debye temperature, longitudinal speed of sound, transverse speed of sound: LAK, from the elastic constants"], "in_general": "The elastic constants, from strained cells in the ground state's own method, give the speeds and the Debye temperature. Cahill's model gives the conductivity of a glass, and Slack's formula a rough one for the crystal, with no scattering calculated and the anharmonicity guessed from Poisson's ratio. In our test on 51 measured crystals, with r²SCAN's elastic constants, Slack's was typically off by a factor of 2.6, either way. The ground state's own program gives the stresses. Our own scripts fit the elastic constants to them, and apply the published formulas."}, "values": {"longitudinal_sound_speed_of_a_polycrystal_in_km/s": 2.88, "shear_sound_speed_of_a_polycrystal_in_km/s": 1.54, "Debye_mean_of_the_sound_speeds_in_km/s": 1.6, "highest_sound_speed_in_any_direction_in_km/s": 3.58, "lowest_sound_speed_in_any_direction_in_km/s": 1.09, "acoustic_impedance_of_a_polycrystal_in_MRayl": 9.8, "Debye_temperature_from_the_elastic_constants_in_K": 139, "least_lattice_thermal_conductivity_at_300_K_by_Cahill's_model_in_W/(m_K)": 0.28, "lattice_thermal_conductivity_at_300_K_by_Slack's_formula_in_W/(m_K)": 1.6}, "structure": {"cell": {"a": 6.862}, "sites": [["Rb", "4a", 0, 0, 0], ["Br", "4b", 0.5, 0.5, 0.5]], "relaxed_in": "LAK", "starting_structure": "a measured one from the Crystallography Open Database"}, "notes_on_the_results": {"notes": ["Sound, from the elastic constants by VASP's LAK: in a polycrystal 2.88 km/s lengthwise and 1.54 in shear, from a bulk modulus of 17.4 GPa, a shear modulus of 8.0 GPa and a density of 3.40 g/cm³. Its acoustic impedance is 9.8 MRayl.", "The three waves' speeds in km/s are 3.58, 1.09 and 1.09 along a. Over all directions they range from 1.09 to 3.58.", "Debye temperature: 139 K, from a mean speed of 1.60 km/s, which is over the single crystal's directions and weights the slowest waves most.", "Cahill's model gives 0.28 W/(m K) at 300 K for the conductivity that its lattice would have as a glass, which is roughly the least that it could have.", "Slack's formula gives 1.6 W/(m K) at 300 K, for 2 atoms in the primitive cell and a Grüneisen parameter of 1.77, which is only guessed from Poisson's ratio, 0.30. No scattering of phonons was calculated."]}, "run_times": {"this_calculation": ["The learned potential PET-OMat, finite-difference Hessian to precondition DFT's relaxation, 2 runs (2 atoms): 1 s each on 4 vCPUs (AMD EPYC).", "VASP, LAK relaxation in a fixed cell for the elastic constants, 2 runs (2 atoms, 6×6×6 k-mesh, 1 step): 50 to 51 s each on 4 vCPUs.", "Together these used 6.9 vCPU-minutes."]}}